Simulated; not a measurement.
{"formula": "CuInTe2", "space_group": "I-42d", "property": "sound speeds, the Debye temperature, and rough estimates of the thermal conductivity", "method": {"name": "Christoffel's equation for sound, starting from the crystal as relaxed in vdW-DF2", "program": "VASP 6.6.1", "run_in": "vdW-DF2", "by_quantity": ["Debye temperature, longitudinal speed of sound, transverse speed of sound: vdW-DF2, from the elastic constants"], "in_general": "The elastic constants, from strained cells in the ground state's own method, give the speeds and the Debye temperature. Cahill's model gives the conductivity of a glass, and Slack's formula a rough one for the crystal, with no scattering calculated and the anharmonicity guessed from Poisson's ratio. In our test on 51 measured crystals, with r²SCAN's elastic constants, Slack's was typically off by a factor of 2.6, either way. The ground state's own program gives the stresses. Our own scripts fit the elastic constants to them, and apply the published formulas."}, "values": {"longitudinal_sound_speed_of_a_polycrystal_in_km/s": 3.21, "shear_sound_speed_of_a_polycrystal_in_km/s": 1.72, "Debye_mean_of_the_sound_speeds_in_km/s": 1.9, "highest_sound_speed_in_any_direction_in_km/s": 3.44, "lowest_sound_speed_in_any_direction_in_km/s": 1.33, "acoustic_impedance_of_a_polycrystal_in_MRayl": 16.8, "Debye_temperature_from_the_elastic_constants_in_K": 174, "least_lattice_thermal_conductivity_at_300_K_by_Cahill's_model_in_W/(m_K)": 0.34, "lattice_thermal_conductivity_at_300_K_by_Slack's_formula_in_W/(m_K)": null}, "structure": {"cell": {"a": 6.498, "c": 13.063}, "sites": [["Cu", "4a", 0, 0, 0], ["In", "4b", 0, 0, 0.5], ["Te", "8d", 0.2169, 0.25, 0.125]], "relaxed_in": "vdW-DF2", "starting_structure": "a measured one from the Crystallography Open Database"}, "notes_on_the_results": {"notes": ["Sound, from the elastic constants by VASP's vdW-DF2: in a polycrystal 3.21 km/s lengthwise and 1.72 in shear, from a bulk modulus of 33.3 GPa, a shear modulus of 15.5 GPa and a density of 5.22 g/cm³. Its acoustic impedance is 16.8 MRayl.", "The three waves' speeds in km/s are 2.97, 2.04 and 2.02 along a; 2.96, 2.02 and 2.02 along c. Over all directions they range from 1.33 to 3.44.", "Debye temperature: 174 K, from a mean speed of 1.90 km/s, which is over the single crystal's directions and weights the slowest waves most.", "Cahill's model gives 0.34 W/(m K) at 300 K for the conductivity that its lattice would have as a glass, which is roughly the least that it could have.", "In vdW-DF2 it is a metal, whose electrons carry and scatter heat, so Slack's estimate is left out."]}, "run_times": {"this_calculation": ["The learned potential PET-OMat, finite-difference Hessian to precondition DFT's relaxation, 4 runs (8 atoms): 8 to 11 s each on 4 vCPUs (Intel Xeon), summing to 38 s.", "VASP, vdW-DF2 relaxation in a fixed cell for the elastic constants, 4 runs (8 atoms, 11×11×11 k-mesh): from 16 min (3 steps) to 42 min (4 steps) on 16 vCPUs, summing to 1.8 h.", "Together these used 28 vCPU-hours."]}}